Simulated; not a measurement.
{"formula": "CaAs2I8", "space_group": "P-1", "property": "relaxed structure and formation energy", "method": {"name": "r²SCAN+rVV10", "program": "our DFT code", "known_error": "On crystals of molecules or chains in our tests, it missed measured formation enthalpies by 0.07 eV per atom and volumes by 3% on average. Its competing phases and elements may have used any of our builds. Put on one zero, their energies agreed within 0.13 meV per atom in nine of ten, but about one magnetic run in fifty ended in another state."}, "notes": ["The values with spin–orbit coupling rest on a further run, with no atom moved. All the others leave it out. In our tests on six compounds, our DFT code and VASP differed by 0.01 eV per atom on average in the coupling's effect on the formation energy.", "The hull is built from a list of measured and predicted phases of these elements, in the same method. Most of those were relaxed by a learned potential and then loosely by DFT, which in a few left the potential's cell as it was.", "A label such as I1 counts that element's sites, in the structure's order.", "The formation energy is relative to fcc Ca, grey As and solid I₂.", "Our list of phases has no other structure of this formula, so none was compared.", "The gap of a halide in r²SCAN+rVV10 is typically 25 to 35% too narrow, by our tests.", "With spin–orbit coupling a gap in r²SCAN+rVV10 is usually too narrow, so it needn't be nearer the real one than the gap without."], "structure": {"cell": {"a": 4.302, "b": 10.036, "c": 10.012, "alpha": 95.9, "beta": 90.51, "gamma": 91.3}, "sites": [["Ca", "1a", 0, 0, 0], ["As", "2i", 0.3985, 0.2853, 0.7323], ["I", "2i", 0.0116, 0.304, 0.9477], ["I", "2i", 0.0103, 0.7839, 0.4605], ["I", "2i", 0.454, 0.5391, 0.7145], ["I", "2i", 0.484, 0.9449, 0.7806]], "relaxed_in": "r²SCAN+rVV10", "before_relaxation": {"source": "a calculated one from the Alexandria database", "space_group": "P-1", "cell": {"a": 4.357, "b": 10.711, "c": 10.773, "alpha": 94.74, "beta": 91.65, "gamma": 90.21}, "sites": [["Ca", "1a", 0, 0, 0], ["As", "2i", 0.3954, 0.2711, 0.7441], ["I", "2i", 0.0124, 0.2921, 0.9449], ["I", "2i", 0.0252, 0.7932, 0.4348], ["I", "2i", 0.4349, 0.5105, 0.7188], ["I", "2i", 0.4787, 0.9573, 0.7958]]}}, "values": {"formation_energy_eV_per_atom": -0.625, "energy_above_hull_meV_per_atom": 23, "cohesive_energy_eV_per_atom": 2.44, "band_gap_eV": 2.02, "gap_is_direct": false, "least_direct_gap_eV": 2.03, "density_g_per_cm3": 4.66, "volume_Å3_per_atom": 39.07, "magnetic_order": "none", "formation_energy_with_spin_orbit_eV_per_atom": -0.615, "band_gap_with_spin_orbit_eV": 1.75, "least_direct_gap_with_spin_orbit_eV": 1.75, "dimensions_of_bonding": 1, "is_polar": false, "nearest_neighbours_Å": {"As–I": 2.58, "Ca–I": 3.06}, "neighbours": {"Ca": "6 I (2 at 3.06, 2 at 3.11 and 2 at 3.15 Å) [CaI₆ octahedron]", "As": "3 I (1 at 2.58, 1 at 2.63 and 1 at 2.73 Å) [AsI₃ trigonal pyramid]", "I1": "1 As at 2.73 Å and 1 Ca at 3.15 Å", "I2": "1 As at 2.63 Å", "I3": "1 As at 2.58 Å", "I4": "2 Ca at 3.06 and 3.11 Å (88° apart)"}, "lowest_mixture_of_other_formulas": [{"formula": "AsI3", "space_group": "R-3", "share_of_atoms": 0.727, "formation_energy_eV_per_atom": -0.198, "structure_is_from": "the Materials Project"}, {"formula": "CaI2", "space_group": "P-3m1", "share_of_atoms": 0.273, "formation_energy_eV_per_atom": -1.849, "structure_is_from": "the Materials Project"}], "energy_above_that_mixture_meV_per_atom": 23}, "notes_on_the_results": {"notes": ["DFT reaches this structure both by itself and after a learned potential has taken the relaxation's first steps. No distortion of lower symmetry was looked for, except any that an order of spins or orbitals brings, so the crystal may be unstable against one.", "Through its 6 I, Ca shares edges with 2 Ca, and corners with 2 As. Through its 3 I, As shares a corner with 1 Ca.", "The strongest bonds, judged by their lengths, form chains, and the shortest contact between those is I–I at 3.96 Å.", "No moments survive from a start with parallel spins.", "The band gap is indirect, from a point near k = (0.03, 0.33, −0.08) to Γ. At their nearest, the two edges' k-points lie 0.22 Å⁻¹ apart. The least direct gap lies at Γ. Here k is in the reciprocal axes of the conventional cell."]}, "run_times": {"relaxation_and_ground_state": ["The learned potential PET-MAD, first guess at the structure, which DFT may not use (11 atoms): 10 s on 4 vCPUs (AMD EPYC).", "Our DFT code, r²SCAN+rVV10 single point, 2 runs (11 atoms, 24 k-points, spin-polarised): 10 s each on 16 vCPUs (Intel Xeon).", "Our DFT code, r²SCAN+rVV10 single point (11 atoms, 16 k-points): 18 s on 4 vCPUs (Intel Xeon).", "Our DFT code, r²SCAN+rVV10 relaxation, 4 runs (11 atoms): from 10 s (12 k-points, 7 steps) to 21 s (90 k-points, 2 steps) on 16 vCPUs (Intel Xeon), summing to 60 s.", "Our DFT code, r²SCAN+rVV10 single point with band energies, 2 runs (11 atoms, 24 k-points): 9 s (bands at 22 k-points) and 13 s (bands at 87 k-points) on 16 vCPUs (Intel Xeon).", "Our DFT code, r²SCAN+rVV10+SOC single point with band energies, 2 runs (11 atoms, 16 k-points): 21 s (with a search for the band edges over many further k-points) and 24 s (bands at 12 k-points) on 16 vCPUs (Intel Xeon).", "Together these used 41 vCPU-minutes."]}}